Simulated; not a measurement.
{"material": "amorphous Si₆₈Nb₂₇La₅ oxide", "family": "optical oxide films and glasses", "design": {"base": "Si", "second": "Nb", "second_percent": 27, "third": "La", "third_percent": 5, "fourth": null, "fourth_percent": 0}, "nominal_atomic_percent": {"La": 1.61, "Nb": 8.68, "O": 67.85, "Si": 21.86}, "method": "One cell of this glass, which learned potentials quenched from the melt and DFT then relaxed. One cell's values scatter about the glass's. Springs kept the hot anions from pairing. So fast a quench leaves more disorder than a real glass has, and the composition may really crystallise or unmix. VASP then calculated the cells in r²SCAN+rVV10 at one k-point, without spin. A cell counts as relaxed if no force is over 0.15 eV/Å. A learned potential proposes how the ions follow a strain or a field, and directions in which it slides are pinned. That can leave one cell's modulus a fifth too high. The moduli are Voigt's averages, an upper bound. Neighbours are counted within 1.32 times the cation's usual distance to its three nearest anions, and their means are over the cations. The mean bond length averages each kind of bond's median. The formation energy is from the elements' crystals and molecules, whose runs had their own cutoff and k-meshes, with no correction. The electrons' responses are plain r²SCAN's. The spectrum is of independent electrons on a finer mesh, with the empty bands raised by HSE06's shift. Tauc's line is fitted where α is 30,000 to 200,000 per cm, and no gap is given where it ends well below the cells' lowest transitions. The index is at 633 nm, from ε∞ in a finite field, with that spectrum's dispersion.", "check_against_measurements": {"summary": "Against measurements on dense films and bulk glasses of oxides and oxynitrides, this method's mean error, and its root-mean-square error in a change, were: density 1% low and 5% (45 cases); Young's modulus 18% low and 21% (29 cases); index 1% high and 3% (34 cases); dielectric constant κ 3% low and 37% (76 cases); Tauc gap 13% low and 23% (31 cases, and 1 with no value). Over amorphous materials of all sorts, they were 1% high and 2% for 50 bond lengths, and 1% high and 13% for 53 coordination numbers. No formation energy or thermal conductivity was compared.", "properties": {"density": {"bar": "met", "least_change_taken_as_resolved": "12%"}, "Young's modulus": {"bar": "missed, with an error in a change of 21% (23% among films), against a bar of 11% and 64% for predicting no change", "least_change_taken_as_resolved": "26%"}, "refractive index": {"bar": "missed, with an error in a change of 4.1% among films, against a bar of 3.5% and 19% for predicting no change", "least_change_taken_as_resolved": "7%"}, "dielectric constant κ": {"bar": "missed, with an error in a change of 37% (45% among films), against a bar of 15% and 90% for predicting no change", "least_change_taken_as_resolved": "57%"}, "Tauc gap": {"bar": "missed, with an error in a change of 23%, against a bar of 9% and 39% for predicting no change", "least_change_taken_as_resolved": "26%"}, "mean bond length": {"bar": "missed, with an error in a change of 2.7% among films, against a bar of 2% and 22% for predicting no change", "least_change_taken_as_resolved": "4%"}, "mean coordination number": {"bar": "missed, with an error in a change of 13% (15% among films), against a bar of 10% and 69% for predicting no change", "least_change_taken_as_resolved": "17%"}}}, "atoms_in_the_cell": {"La": 1, "Nb": 9, "O": 68, "Si": 22}, "density_g_per_cm3": 2.805, "youngs_modulus_gpa": 56.512, "mean_coordination": 4.312, "mean_bond_length_angstrom": 1.746, "formation_energy_ev_per_atom": -2.943, "static_dielectric_constant": 6.403, "refractive_index": 1.632, "tauc_gap_ev": 4.802, "bulk_modulus_gpa": 34.53, "shear_modulus_gpa": 23.024, "electronic_dielectric_constant": 2.595, "hse06_gap_between_levels_at_gamma_ev": 4.273, "failures": [], "structure_from_the_learned_potential": {"cubic_cell_side_angstrom": 11.69, "positions_angstrom": {"La": [[2.039, 7.532, 3.474]], "Nb": [[9.307, 6.218, 5.484], [3.57, 2.09, 10.608], [4.816, 11.422, 1.556], [6.032, 4.536, 3.887], [2.197, 0.828, 2.578], [5.777, 0.745, 8.375], [10.246, 9.244, 4.167], [7.759, 1.119, 11.387], [10.088, 0.05, 2.11]], "O": [[5.669, 1.175, 6.521], [6.766, 0.252, 10.154], [11.45, 4.168, 1.055], [3.654, 8.881, 4.205], [2.91, 11.111, 1.488], [7.566, 5.101, 4.472], [11.462, 2.239, 4.865], [10.962, 1.472, 8.364], [5.251, 10.256, 0.141], [3.427, 8.699, 10.88], [7.813, 9.257, 8.115], [2.141, 0.851, 10.515], [0.305, 9.055, 4.209], [11.242, 3.202, 10.329], [11.305, 0.564, 10.784], [7.089, 0.731, 4.254], [0.143, 0.017, 6.382], [5.323, 5.867, 2.694], [2.573, 3.412, 11.526], [9.258, 4.65, 11.417], [1.058, 7.945, 10.171], [1.723, 6.591, 5.537], [5.529, 10.542, 8.271], [7.285, 2.934, 0.126], [0.533, 4.467, 3.612], [5.452, 10.628, 5.32], [4.663, 3.533, 9.896], [9.072, 1.776, 10.216], [4.417, 5.287, 0.363], [11.438, 5.747, 10.508], [1.659, 2.596, 2.212], [2.103, 5.17, 1.63], [10.378, 6.67, 6.735], [0.132, 0.409, 1.833], [0.755, 11.006, 8.816], [1.485, 0.351, 4.23], [1.184, 6.059, 8.222], [10.062, 4.476, 5.077], [9.029, 11.649, 0.491], [4.57, 1.302, 0.18], [9.923, 10.792, 7.997], [5.673, 4.639, 7.686], [5.596, 8.101, 7.299], [6.231, 8.306, 4.653], [3.155, 4.903, 6.996], [9.698, 7.433, 4.028], [7.014, 5.516, 0.747], [6.603, 2.981, 2.978], [7.707, 11.414, 6.63], [8.936, 1.562, 2.608], [1.222, 10.188, 11.318], [10.53, 11.525, 4.156], [0.739, 4.257, 6.282], [4.893, 3.776, 5.23], [5.436, 7.689, 0.682], [7.042, 4.75, 9.921], [2.351, 5.787, 10.589], [1.765, 8.073, 1.183], [5.179, 6.148, 5.607], [9.29, 9.514, 5.811], [6.685, 2.426, 8.704], [5.919, 8.526, 9.912], [5.428, 10.19, 2.816], [3.996, 1.097, 2.915], [4.126, 1.214, 8.879], [9.731, 9.893, 2.435], [6.679, 0.726, 1.606], [7.678, 6.855, 6.328]], "Si": [[11.547, 3.862, 4.998], [8.692, 10.204, 7.145], [1.652, 5.551, 6.736], [4.646, 4.834, 6.467], [4.987, 8.762, 11.223], [7.667, 4.464, 11.389], [10.846, 4.465, 11.256], [0.973, 4.07, 2.112], [6.009, 3.854, 9.053], [0.963, 11.434, 10.374], [6.207, 7.374, 5.985], [11.293, 11.642, 7.881], [7.332, 1.537, 2.883], [10.656, 1.774, 9.922], [1.857, 8.68, 11.404], [0.026, 0.653, 4.926], [5.565, 6.139, 1.097], [6.217, 9.086, 8.424], [5.123, 9.447, 4.255], [1.063, 6.385, 9.791], [2.862, 4.976, 0.166], [6.481, 0.124, 5.606]]}}, "structure_relaxed_by_dft": {"cubic_cell_side_angstrom": 11.665, "positions_angstrom": {"La": [[1.994, 7.531, 3.478]], "Nb": [[9.294, 6.179, 5.446], [3.558, 2.096, 10.593], [4.833, 11.407, 1.536], [6.019, 4.517, 3.895], [2.196, 0.804, 2.548], [5.737, 0.729, 8.345], [10.159, 9.202, 4.129], [7.728, 1.108, 11.318], [10.067, 0.048, 2.095]], "O": [[5.628, 1.193, 6.496], [6.773, 0.203, 10.07], [11.432, 4.173, 1.079], [3.663, 8.837, 4.165], [2.922, 11.087, 1.431], [7.562, 5.06, 4.491], [11.477, 2.216, 4.851], [10.952, 1.487, 8.334], [5.28, 10.241, 0.124], [3.412, 8.706, 10.891], [7.771, 9.252, 8.096], [2.128, 0.854, 10.561], [0.251, 9.037, 4.155], [11.226, 3.208, 10.321], [11.256, 0.581, 10.761], [7.082, 0.738, 4.239], [0.156, 0.003, 6.363], [5.316, 5.87, 2.719], [2.554, 3.416, 11.519], [9.244, 4.642, 11.419], [1.056, 7.949, 10.144], [1.724, 6.576, 5.54], [5.462, 10.504, 8.234], [7.271, 2.919, 0.148], [0.541, 4.469, 3.625], [5.443, 10.602, 5.296], [4.633, 3.555, 9.883], [9.034, 1.804, 10.159], [4.43, 5.265, 0.385], [11.427, 5.749, 10.516], [1.654, 2.583, 2.227], [2.12, 5.165, 1.656], [10.437, 6.673, 6.625], [0.152, 0.38, 1.815], [0.758, 11.001, 8.816], [1.493, 0.299, 4.194], [1.187, 6.034, 8.225], [10.034, 4.423, 5.07], [9.019, 0.001, 0.464], [4.608, 1.313, 0.162], [9.893, 10.786, 7.971], [5.677, 4.635, 7.675], [5.575, 8.064, 7.264], [6.24, 8.282, 4.628], [3.157, 4.896, 6.987], [9.643, 7.387, 3.976], [7.016, 5.508, 0.776], [6.589, 2.982, 2.956], [7.659, 11.417, 6.643], [8.941, 1.575, 2.604], [1.176, 10.168, 11.321], [10.499, 11.503, 4.131], [0.742, 4.237, 6.289], [4.894, 3.733, 5.24], [5.427, 7.676, 0.69], [7.031, 4.743, 9.921], [2.365, 5.812, 10.597], [1.735, 8.044, 1.186], [5.195, 6.11, 5.58], [9.221, 9.514, 5.776], [6.649, 2.407, 8.72], [5.879, 8.478, 9.878], [5.44, 10.162, 2.792], [4.002, 1.075, 2.906], [4.094, 1.218, 8.874], [9.63, 9.884, 2.421], [6.688, 0.716, 1.595], [7.693, 6.846, 6.319]], "Si": [[11.531, 3.835, 5.0], [8.655, 10.2, 7.127], [1.649, 5.536, 6.738], [4.647, 4.812, 6.457], [4.981, 8.746, 11.203], [7.654, 4.448, 11.391], [10.829, 4.465, 11.256], [0.986, 4.061, 2.128], [5.993, 3.851, 9.051], [0.945, 11.421, 10.381], [6.216, 7.347, 5.96], [11.276, 11.622, 7.86], [7.333, 1.544, 2.866], [10.623, 1.793, 9.889], [1.841, 8.676, 11.392], [0.041, 0.624, 4.898], [5.566, 6.131, 1.122], [6.175, 9.059, 8.396], [5.128, 9.421, 4.227], [1.069, 6.385, 9.787], [2.872, 4.972, 0.184], [6.452, 0.143, 5.586]]}}, "run_times": ["melt and quench on the learned potential PET-MAD-S 1.6 (with VASP's single points, to correct its pressure), 6 runs (96 to 100 atoms): 4,850 to 5,564 s each on 4 vCPUs (AMD EPYC, Intel Xeon).", "r²SCAN+rVV10 relaxation in VASP, 6 runs (96 to 100 atoms): 460 to 1,530 s each on 16 vCPUs (AMD EPYC, Intel Xeon).", "r²SCAN response to a field in VASP, 4 runs (96 to 100 atoms): 2,442 to 6,487 s each on 16 vCPUs (AMD EPYC).", "r²SCAN response to a field in VASP (again, by damped steps, as the Born charges had missed their sum rule), 3 runs (99 to 100 atoms): 1,893 to 5,997 s each on 16 vCPUs (AMD EPYC, Intel Xeon).", "r²SCAN+rVV10 force constants in VASP, 4 runs (96 to 100 atoms): 515 to 1,089 s each on 16 vCPUs (AMD EPYC).", "r²SCAN+rVV10 elastic constants in VASP, 6 runs (96 to 100 atoms): 871 to 1,275 s each on 16 vCPUs (AMD EPYC, Intel Xeon).", "HSE06 levels in VASP, 4 runs (96 to 100 atoms): 202 to 376 s each on 16 vCPUs (AMD EPYC, Intel Xeon).", "r²SCAN optical spectrum in VASP, 4 runs (96 to 100 atoms): 651 to 1,200 s each on 16 vCPUs (AMD EPYC)."]}